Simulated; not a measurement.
{"material": "Fm-3m ZrN(100) on P-3m1 PtSe₂(0001)", "family": "joints between two conductors", "design": {"substrate": "PtSe2", "film": "ZrN", "fit": 1}, "method": "One abrupt interface between two stoichiometric slabs in vacuum, at 0 K, with the film strained to the substrate. Indices are on the axes of each space group's standard setting. Each crystal was relaxed beforehand in r²SCAN+rVV10 in VASP. The learned potential PET-MAD ranked its faces and endings, and with D3 chose the arrangement, and but for magnetic metals and some other magnets set the film's thinning and inner displacements and each slab's far face, which DFT holds as they are. r²SCAN+rVV10 in our DFT code (PAW, 480 eV, dipole correction) relaxed up to 6 Å on each side of the interface, and the same atoms of each slab alone, for up to three pairs of endings. The values are those of the pair with the highest work of separation less the cost of its two cuts, which is the potential's less what the bare slabs gain in DFT.", "check_against_measurements": {"summary": "The works were compared with published values for 30 pairs. The 6 pairs of solid elements, whose values rest on estimated surface energies, were 0.27 J/m² off (root mean square), but the 24 of a metal on a carbide, nitride or boride, mostly measured as liquid drops and then raised by 28% (the median by which the solid metals' calculated surface energies exceed their liquids' measured surface tensions), were 1.3 J/m² too high on average, and their differences hardly beat predicting none (1.15 against 1.26 J/m²). The work functions of 41 faces, nearly all of elements, were 0.31 eV off, and 0.11 eV too low on average. Works between other compounds, and the distance, are unchecked. About a fifth of the library was added after this comparison: most of its magnets, ordered alloys and semimetals, every crystal of over 24 atoms, and those with Pr, Nd or a noble gas.", "properties": {"work of separation": {"bar": "missed, with an error in a change of 1.18 J/m², against a bar of 0.45 and 1.44 for predicting no change", "least_change_taken_as_resolved": "1.45 J/m²"}, "contact potential": {"bar": "missed, with an error in a change of 0.41 eV, against a bar of 0.30 and 0.82 for predicting no change", "least_change_taken_as_resolved": "0.45 eV"}}}, "warnings": ["Nothing tests how far the two crystals would react in time, or whether this interface could be grown. Other faces, endings or oxygen contents can give very different values."], "caution": "Some of these results are doubtful; see the notes after them.", "substrate": {"formula": "PtSe2", "space_group": "P-3m1", "lattice_lengths_A": [3.73, 3.73, 5.346], "face": "(0001)", "cells_in_the_ending": 1, "outer_planes_before_relaxing": "Se, Pt at 1.3 Å, Se at 2.6 Å", "on_the_relaxed_bare_face": "each element's outermost atom lies at a depth of 0.0 Å for Se and 1.3 Å for Pt", "bare_work_function_eV": 4.95}, "film": {"formula": "ZrN", "space_group": "Fm-3m", "lattice_lengths_A": [4.58, 4.58, 4.58], "face": "(100)", "cells_in_the_ending": 1, "outer_planes_before_relaxing": "ZrN, ZrN at 2.3 Å", "on_the_relaxed_bare_face": "each element's outermost atom lies at a depth of 0.0 Å for N and 0.2 Å for Zr", "note": "The lattice lengths are the unstrained crystal's, and the bare levels the strained film's.", "bare_work_function_eV": 2.2}, "fit": "8 cells of ZrN(100) on 7 of PtSe₂(0001), with [01-1] along [1-100], in 84.4 Å² and 159 atoms; the film is strained by +0.8% and −0.2% in the plane and +0.1% along its normal", "values": {"work_of_separation_J_per_m2": 1.39, "shortest_distance_across_A": 2.77, "contact_potential_eV": -2.75}, "standard_errors": {"contact_potential_eV": 0.17}, "definitions": {"work_of_separation_J_per_m2": "The energy to part the interface into two relaxed slabs, with the film still strained.", "shortest_distance_across_A": "The shortest distance between an atom of the substrate and one of the film.", "contact_potential_eV": "The film's work function less the substrate's, on the bare faces that join.", "standard_errors": "Rough allowances for tied endings, a field in a slab, charge in r²SCAN's bands or a semimetal's gap on the k-mesh. They aren't statistical, and leave out the method's own error."}, "search": ["the learned potential PET-MAD, with D3's dispersion, relaxed 32 placings, and has a work of separation of 1.44 J/m² for this one", "PtSe₂ ends, before relaxing and in one cell of its face, in Se, Pt at 1.3 Å, Se at 2.6 Å", "ZrN ends, before relaxing and in one cell of its face, in ZrN, ZrN at 2.3 Å"], "other_endings": [], "bonding": "shortest distance across 2.77 Å (Zr–Se, the film's atom first); contacts within 1.17 times their covalent radii and 0.7 Å of both atoms' shortest: Zr–Se 10.7 per nm² at 2.77–3.31 Å", "structure": {"cell_A": [[0.0, 6.461, 0.0], [-13.056, -3.231, 0.0], [0.0, 0.0, 40.96]], "symbols": "Se Pt Se Se Pt Se Se Pt Se Se Pt Se Se Pt Se Se Pt Se Se Pt Se Se Pt Se Se Pt Se Se Pt Se Se Pt Se Se Pt Se Se Pt Se Se Pt Se Se Pt Se Se Pt Se Se Pt Se Se Pt Se Se Pt Se Se Pt Se Se Pt Se Zr N Zr N Zr N Zr N Zr N Zr N Zr N Zr N Zr N Zr N Zr N Zr N Zr N Zr N Zr N Zr N Zr N Zr N Zr N Zr N Zr N Zr N Zr N Zr N Zr N Zr N Zr N Zr N Zr N Zr N Zr N Zr N Zr N Zr N Zr N Zr N Zr N Zr N Zr N Zr N Zr N Zr N Zr N Zr N Zr N Zr N Zr N Zr N", "substrate_atoms": 63, "positions_from_the_learned_potential_A": [[-9.32, 1.08, 6.8], [-11.19, -0.0, 8.1], [-11.19, 2.15, 9.39], [-9.33, 1.08, 12.09], [-11.19, -0.0, 13.39], [-11.19, 2.15, 14.7], [-9.33, 1.1, 17.32], [-11.19, 0.02, 18.65], [-11.22, 2.18, 19.91], [-5.59, 1.08, 6.8], [-7.46, -0.0, 8.1], [-7.46, 2.15, 9.39], [-5.6, 1.08, 12.09], [-7.46, 0.0, 13.39], [-7.46, 2.15, 14.7], [-5.59, 1.11, 17.32], [-7.46, 0.02, 18.62], [-7.53, 2.15, 19.92], [-7.46, 4.31, 6.8], [-9.32, 3.23, 8.1], [-9.32, -1.08, 9.39], [-7.46, 4.31, 12.09], [-9.33, 3.23, 13.39], [-9.33, -1.08, 14.7], [-7.46, 4.33, 17.32], [-9.32, 3.25, 18.62], [-9.26, -1.09, 19.92], [-1.86, 1.08, 6.8], [-3.72, -0.0, 8.1], [-3.73, 2.15, 9.39], [-1.87, 1.08, 12.09], [-3.73, 0.0, 13.39], [-3.73, 2.15, 14.7], [-1.86, 1.13, 17.34], [-3.73, 0.02, 18.62], [-3.78, 2.12, 19.97], [-3.72, 4.31, 6.8], [-5.59, 3.23, 8.1], [-5.59, -1.08, 9.39], [-3.73, 4.31, 12.09], [-5.6, 3.23, 13.39], [-5.6, -1.08, 14.7], [-3.72, 4.32, 17.34], [-5.59, 3.25, 18.65], [-5.56, -1.05, 19.91], [-11.19, -2.15, 6.8], [-13.05, 3.23, 8.1], [-13.05, -1.08, 9.39], [-11.19, -2.15, 12.09], [0.0, 0.0, 13.39], [-13.06, -1.08, 14.7], [-11.2, -2.12, 17.33], [-13.05, -3.22, 18.62], [-13.01, -1.12, 19.97], [-13.05, 1.08, 6.8], [-1.86, 3.23, 8.1], [-1.86, 5.38, 9.39], [-13.06, 1.08, 12.09], [-1.87, 3.23, 13.39], [-1.87, 5.38, 14.7], [-0.0, 4.32, 17.34], [-1.86, 3.26, 18.68], [-1.86, 5.43, 19.91], [-6.74, 3.81, 33.96], [-5.1, -1.03, 34.16], [-5.11, 2.2, 31.78], [-6.74, 3.81, 31.81], [-6.74, 3.81, 29.5], [-8.37, 2.2, 29.5], [-5.11, 2.2, 27.21], [-6.74, 3.81, 27.21], [-6.74, 3.81, 24.93], [-5.1, 2.2, 24.85], [-5.09, 2.2, 22.62], [-6.74, 3.82, 22.66], [-6.74, 0.58, 33.96], [-5.1, 2.2, 34.16], [-5.11, -1.03, 31.78], [-6.74, 0.58, 31.81], [-6.74, 0.58, 29.5], [-8.37, -1.03, 29.5], [-5.11, -1.03, 27.21], [-6.74, 0.58, 27.21], [-6.74, 0.58, 24.93], [-5.11, -1.03, 24.88], [-5.13, -1.03, 22.64], [-6.74, 0.58, 22.66], [-10.0, 3.81, 33.96], [-8.37, -1.03, 34.16], [-8.37, 2.2, 31.78], [-10.0, 3.81, 31.81], [-10.0, 3.81, 29.5], [-11.64, 2.2, 29.5], [-8.37, 2.2, 27.21], [-10.0, 3.81, 27.21], [-10.01, 3.81, 24.93], [-8.37, 2.2, 24.87], [-8.34, 2.2, 22.63], [-10.01, 3.81, 22.66], [-10.0, 0.58, 33.96], [-8.37, 2.2, 34.16], [-8.37, -1.03, 31.78], [-10.0, 0.58, 31.81], [-10.0, 0.58, 29.5], [-11.64, -1.03, 29.5], [-8.37, -1.03, 27.21], [-10.0, 0.58, 27.21], [-10.01, 0.58, 24.93], [-8.37, -1.03, 24.86], [-8.4, -1.03, 22.63], [-10.01, 0.59, 22.66], [-0.21, 0.58, 33.96], [-11.63, -1.03, 34.16], [-11.64, 2.2, 31.78], [-0.21, 0.58, 31.81], [-0.21, 0.58, 29.5], [-1.84, 5.43, 29.5], [-11.64, 2.2, 27.21], [-0.21, 0.58, 27.21], [-0.21, 0.58, 24.93], [-11.64, 2.2, 24.89], [-11.62, 2.2, 22.65], [-0.21, 0.56, 22.68], [-0.21, 3.81, 33.96], [-11.63, 2.2, 34.16], [-11.64, -1.03, 31.78], [-0.21, 3.81, 31.81], [-0.21, 3.81, 29.5], [-1.84, 2.2, 29.5], [-11.64, -1.03, 27.21], [-0.21, 3.81, 27.21], [-0.21, 3.81, 24.93], [-11.64, -1.03, 24.84], [-11.66, -1.03, 22.62], [-0.21, 3.83, 22.67], [-3.48, 0.58, 33.96], [-1.84, 2.2, 34.16], [-1.85, 5.43, 31.78], [-3.47, 0.58, 31.81], [-3.48, 0.58, 29.5], [-5.11, -1.03, 29.5], [-1.84, 5.43, 27.21], [-3.48, 0.58, 27.21], [-3.48, 0.58, 24.93], [-1.84, 5.43, 24.9], [-1.85, 5.43, 22.66], [-3.47, 0.56, 22.68], [-3.48, 3.81, 33.96], [-1.84, 5.43, 34.16], [-1.85, 2.2, 31.78], [-3.47, 3.81, 31.81], [-3.48, 3.81, 29.5], [-5.11, 2.2, 29.5], [-1.84, 2.2, 27.21], [-3.48, 3.81, 27.21], [-3.48, 3.81, 24.93], [-1.84, 2.2, 24.83], [-1.85, 2.2, 22.61], [-3.47, 3.83, 22.67]], "relaxed_positions_A": [[-9.32, 1.08, 6.8], [-11.19, -0.0, 8.1], [-11.19, 2.15, 9.39], [-9.33, 1.08, 12.09], [-11.19, 0.0, 13.39], [-11.19, 2.15, 14.7], [-9.34, 1.12, 17.25], [-11.2, 0.05, 18.57], [-11.21, 2.2, 19.89], [-5.59, 1.08, 6.8], [-7.46, -0.0, 8.1], [-7.46, 2.15, 9.39], [-5.6, 1.08, 12.09], [-7.46, 0.0, 13.39], [-7.46, 2.15, 14.7], [-5.6, 1.13, 17.26], [-7.47, 0.04, 18.55], [-7.52, 2.16, 19.9], [-7.46, 4.31, 6.8], [-9.32, 3.23, 8.1], [-9.32, -1.08, 9.39], [-7.46, 4.31, 12.09], [-9.33, 3.23, 13.39], [-9.33, -1.08, 14.7], [-7.44, 4.35, 17.25], [-9.32, 3.27, 18.55], [-9.26, -1.07, 19.9], [-1.86, 1.08, 6.8], [-3.72, -0.0, 8.1], [-3.73, 2.15, 9.39], [-1.87, 1.08, 12.09], [-3.73, 0.0, 13.39], [-3.73, 2.15, 14.7], [-1.86, 1.16, 17.3], [-3.74, 0.04, 18.57], [-3.79, 2.13, 19.95], [-3.72, 4.31, 6.8], [-5.59, 3.23, 8.1], [-5.59, -1.08, 9.39], [-3.73, 4.31, 12.09], [-5.6, 3.23, 13.39], [-5.6, -1.08, 14.7], [-3.72, 4.36, 17.27], [-5.59, 3.28, 18.56], [-5.57, -1.04, 19.89], [-11.19, -2.15, 6.8], [-13.05, 3.23, 8.1], [-13.05, -1.08, 9.39], [-11.19, -2.15, 12.09], [0.0, 0.0, 13.39], [-13.06, -1.08, 14.7], [-11.19, -2.1, 17.27], [-13.05, -3.19, 18.57], [-12.99, -1.1, 19.96], [-13.05, 1.08, 6.8], [-1.86, 3.23, 8.1], [-1.86, 5.38, 9.39], [-13.06, 1.08, 12.09], [-1.87, 3.23, 13.39], [-1.87, 5.38, 14.7], [-0.01, 4.35, 17.27], [-1.86, 3.3, 18.6], [-1.86, 5.45, 19.89], [-6.74, 3.78, 33.97], [-5.1, -1.06, 34.17], [-5.11, 2.16, 31.79], [-6.74, 3.78, 31.82], [-6.74, 3.78, 29.52], [-8.37, 2.17, 29.52], [-5.11, 2.17, 27.22], [-6.74, 3.78, 27.22], [-6.74, 3.78, 24.95], [-5.11, 2.17, 24.85], [-5.08, 2.16, 22.62], [-6.73, 3.78, 22.7], [-6.74, 0.55, 33.97], [-5.1, 2.17, 34.17], [-5.11, -1.07, 31.79], [-6.74, 0.55, 31.82], [-6.74, 0.55, 29.52], [-8.37, -1.06, 29.52], [-5.11, -1.06, 27.22], [-6.74, 0.55, 27.22], [-6.74, 0.55, 24.95], [-5.11, -1.06, 24.88], [-5.13, -1.06, 22.64], [-6.74, 0.54, 22.7], [-10.0, 3.78, 33.97], [-8.37, -1.06, 34.17], [-8.37, 2.16, 31.79], [-10.0, 3.78, 31.82], [-10.0, 3.78, 29.52], [-11.64, 2.17, 29.52], [-8.37, 2.17, 27.22], [-10.0, 3.78, 27.22], [-10.0, 3.78, 24.95], [-8.37, 2.17, 24.86], [-8.34, 2.17, 22.63], [-10.0, 3.77, 22.7], [-10.0, 0.55, 33.97], [-8.37, 2.17, 34.17], [-8.37, -1.07, 31.79], [-10.0, 0.55, 31.82], [-10.0, 0.55, 29.52], [-11.64, -1.06, 29.52], [-8.37, -1.06, 27.22], [-10.0, 0.55, 27.22], [-10.0, 0.55, 24.95], [-8.37, -1.06, 24.86], [-8.4, -1.06, 22.62], [-10.02, 0.55, 22.7], [-0.21, 0.55, 33.97], [-11.63, -1.06, 34.17], [-11.64, 2.16, 31.79], [-0.21, 0.55, 31.82], [-0.21, 0.55, 29.52], [-1.84, 5.4, 29.52], [-11.64, 2.17, 27.22], [-0.21, 0.55, 27.22], [-0.21, 0.55, 24.95], [-11.64, 2.17, 24.88], [-11.62, 2.17, 22.65], [-0.22, 0.53, 22.72], [-0.21, 3.78, 33.97], [-11.63, 2.17, 34.17], [-11.64, -1.07, 31.79], [-0.21, 3.78, 31.82], [-0.21, 3.78, 29.52], [-1.84, 2.17, 29.52], [-11.64, -1.06, 27.22], [-0.21, 3.78, 27.22], [-0.21, 3.78, 24.95], [-11.64, -1.06, 24.84], [-11.66, -1.07, 22.62], [-0.22, 3.8, 22.71], [-3.48, 0.55, 33.97], [-1.84, 2.17, 34.17], [-1.85, 5.4, 31.79], [-3.47, 0.55, 31.82], [-3.48, 0.55, 29.52], [-5.11, -1.06, 29.52], [-1.84, 5.4, 27.22], [-3.48, 0.55, 27.22], [-3.48, 0.55, 24.95], [-1.84, 5.4, 24.89], [-1.85, 5.41, 22.66], [-3.47, 0.53, 22.72], [-3.48, 3.78, 33.97], [-1.84, 5.4, 34.17], [-1.85, 2.16, 31.79], [-3.47, 3.78, 31.82], [-3.48, 3.78, 29.52], [-5.11, 2.17, 29.52], [-1.84, 2.17, 27.22], [-3.48, 3.78, 27.22], [-3.48, 3.78, 24.95], [-1.85, 2.17, 24.84], [-1.84, 2.17, 22.64], [-3.47, 3.79, 22.71]], "largest_force_eV_per_A": 0.022}, "notes_on_the_results": {"warnings": ["PtSe₂ has few states at its Fermi level, which its faces, strain or doping can therefore move, and it's calculated without spin–orbit coupling. On this k-mesh its slab shows a gap of 0.35 eV, within which that level is unsure, and the standard errors allow half of it.", "The calculated cell of PtSe₂ differs in shape from its measured one by over 5%, so the fit and the strains may not be the real crystal's."]}, "run_times": ["structure search with the learned potential PET-MAD and D3 (159 atoms): 265 s on 16 vCPUs (AMD EPYC).", "r²SCAN+rVV10 relaxation of a slab in our DFT code, 3 runs (63 to 159 atoms): 75 to 517 s each on 16 vCPUs (AMD EPYC, Intel Xeon).", "r²SCAN+rVV10 single point of a slab in our DFT code (159 atoms): 445 s on 60 vCPUs (Intel Xeon).", "r²SCAN+rVV10 single point of a slab in our DFT code, 2 runs (63 to 96 atoms): 187 to 228 s each on 16 vCPUs (AMD EPYC, Intel Xeon)."]}